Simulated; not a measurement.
{"formula": "Hf4NiGe4", "space_group": "C2/m", "property": "Bader charges", "method": {"name": "r²SCAN, with Bader's analysis of the density", "program": "our DFT code", "known_error": "In our tests on over 100 crystals, our DFT code's and VASP's mean charges of an element differed by 0.01 e in the median, and by about 0.3 e at most, in perchlorates, where our DFT code's match a calculation with all the electrons."}, "notes": ["Sites are numbered by element in the order of the structure's list, and are given only where an element's atoms differ by 0.05 e or more.", "A Bader charge is not an oxidation state: in a salt it's usually smaller, and in an alloy it also counts how the atoms share the space.", "Our own script averages the atoms' charges, and gives any maximum of the density on a bond between two like atoms of a non-metal or metalloid to those atoms.", "Electrons between the atoms, as in an electride, count as an atom's unless the density has a maximum there.", "The values leave out spin–orbit coupling."], "values": {"mean_charges_e": {"Hf": 1.41, "Ni": -0.57, "Ge": -1.27}, "charges_of_unlike_sites_e": {"Ge1": -1.39, "Ge2": -1.14}, "mean_basin_volumes_Å3": {"Hf": 15.1, "Ni": 14.4, "Ge": 19.9}}, "structure": {"cell": {"a": 9.87, "b": 3.751, "c": 8.854, "beta": 109.73}, "sites": [["Hf", "4i", 0.1042, 0, 0.3787], ["Hf", "4i", 0.2482, 0, 0.8481], ["Ni", "2a", 0, 0, 0], ["Ge", "4i", 0.3758, 0, 0.3867], ["Ge", "4i", 0.4651, 0, 0.1448]], "relaxed_in": "r²SCAN", "starting_structure": "a calculated one, made by putting other elements into a structure from the Materials Project or the Crystallography Open Database and relaxing it with the learned potential PET-OMat"}, "ground_state": {"method": "r²SCAN", "program": "our DFT code", "energy_above_hull_meV_per_atom": 43, "magnetic_order": "none"}, "run_times": {"this_property": ["Our DFT code, r²SCAN single point with Bader charges (9 atoms, 675 k-points): 16 s on 16 vCPUs (AMD EPYC)."]}}